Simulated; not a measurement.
{"fragment": "C2", "formula": "C2", "face": "RuAl(100)", "about": "Part of a network of reactions for the thermal atomic layer deposition of RuAl on itself. The slab was cut from the crystal at rev-vdW-DF2's lattice (a = 2.993 Å), and is 8.8 Å thick, with its lowest 57% of atoms held and Al outermost. In rev-vdW-DF2 it had the lowest surface energy of 8 endings of 5 low-index faces that aren't polar, each in its smallest cell, at chemical potentials midway between those of the film's equilibria with its two neighbouring solids. In rev-vdW-DF2's tests of this slab with Cl, CO and an adatom, a finer k-mesh than the energies' moved an energy of adsorption by up to 0.02 eV (0.9%), a wider cell (where the site was the same) by 0.02 eV (0.9%), and more held layers by 0.02 eV (1.2%), where the percentages are of those energies' mean size.", "method": "Plane-wave PAW DFT. rev-vdW-DF2 made the structures and vibrations, from starts that learned potentials proposed, and r²SCAN+rVV10, optB88-vdW and RPBE are single points on those structures. optB88-vdW is close kin to rev-vdW-DF2, so their agreement shows little, and RPBE has no dispersion, so it binds large fragments too weakly. A star marks what is adsorbed. Each fragment is alone in its cell on a clean face, where a film that grows is crowded and rough. Energies are electronic, with no zero-point energy unless they say so. The slab is Al48Ru36, with its lowest 48 atoms held, in a cell of 1.07 nm² by 22.5 Å, with a dipole correction. Its k-mesh is 2×2 shifted for structures and 3×3 for energies, which are extrapolated from a Gaussian smearing of 0.2 eV. Each energy had a search for lower electronic states. rev-vdW-DF2's also tested for a magnet, and the other methods have spin only where it found one. Free molecules and solids were relaxed in rev-vdW-DF2 too, in cells and meshes of their own, and each method has one cutoff for them and the slab. Atoms count as bonded within 1.22 times the sum of their covalent radii plus 0.1 Å, and hollows of different stacking aren't told apart. Wavenumbers are with the slab held still, so by the reduced mass the stretch of a bond to one of its atoms is too low, by up to about half where that atom is much the lighter.", "search": "The learned potential PET-MAD relaxed 40 starts, which were made by docking it at random sites. It then tried 16 changes to the lowest. Another learned potential relaxed 48 more starts. DFT relaxed 3 of the proposed structures.", "known_errors": ["Against 9 binding energies of H, O and small molecules on Ru, Rh and Ir, derived from measurements, the mean absolute error was 0.33 eV (29% of the mean size) in rev-vdW-DF2, 0.49 (43%) in r²SCAN+rVV10, 0.33 (29%) in optB88-vdW and 0.29 (25%) in RPBE. In rev-vdW-DF2, all of them were too strong. RPBE's error is mostly that of NH₃ and two alkanes, which it binds too weakly or not at all. In rev-vdW-DF2, 7 differences between them of over 0.2 eV (0.61 on average) were 25% off, and 100% had the right sign. So rev-vdW-DF2 missed our pass mark (0.2 eV and 25%, with differences under 50% off and 85% right in sign). Trends between faces are barely tested. No measured case had a halogen, a precursor or a large ligand, or was on Mo or a compound.", "No measured case had B, Si, P, a bare cluster or a C–C scission, and the error in an energy of formation grows with each atom.", "A random 75 early fragments were searched again, about three times as hard and from another seed. In rev-vdW-DF2 that found a state over 0.1 eV lower (3% of a mean formation energy) in 6 of them, by at most 0.8 eV. The larger ones among them had had about 50 to 65 starts on PET-MAD, where later ones have 112."], "formation_energy_eV": {"reaction": "2 CH4(g) → C2* + 4 H2(g)", "rev-vdW-DF2": 3.93, "r²SCAN+rVV10": 4.26, "optB88-vdW": 3.83, "RPBE": 4.44, "range": "0.61 eV, 15% of their mean size (0.43 eV without RPBE)", "signs": "agree"}, "formation_energy_per_atom_eV": {"rev-vdW-DF2": 1.96, "r²SCAN+rVV10": 2.13, "optB88-vdW": 1.92, "RPBE": 2.22}, "in_rev-vdW-DF2": {"bonded": "C to 2 Al (×2)", "bonds_to_the_slab_Å": {"C1–Al(s)": [1.97, 2.33], "C2–Al(s)": [1.97, 2.33]}, "own_bonds_Å": {"C1–C2": 1.29}, "bader_charge_e": -1.89, "bader_charges_e": {"C1": -0.95, "C2": -0.94}, "work_function_eV": {"clean": 3.36, "with_it": 3.72}, "largest_move_of_a_slab_atom_Å": 0.14, "wavenumbers_cm-1": "170 249 321 329 488 1699", "poses_and_their_eV_above_it_on_the_structures_mesh": [["C to 2 Al (×2)", 0.0], ["C to 2 Al and 1 Ru (×2)", 0.15]], "structure_Å": "C1 0.00 0.00 1.24; C2 1.26 0.25 1.24; Al(s) 0.26 1.99 0.06; Al(s) -1.50 -0.54 0.09; Al(s) 2.85 0.33 0.09"}, "run_times": ["a search for a fragment's poses with the learned potential PET-MAD (86 atoms): 170 s on 16 vCPUs (AMD EPYC).", "relaxations with a learned potential, and not DFT (86 atoms): 5 s on one shared H100.", "rev-vdW-DF2 relaxation of a slab, 4 runs (84 to 86 atoms): 28 to 72 s each on 16 vCPUs (AMD EPYC).", "rev-vdW-DF2 single point on a slab, with a search for lower electronic states, 3 runs (84 to 86 atoms): 15 to 249 s each on 16 vCPUs (AMD EPYC).", "r²SCAN+rVV10 single point on a slab, with a search for lower electronic states, 2 runs (84 to 86 atoms): 103 to 132 s each on 16 vCPUs (AMD EPYC).", "optB88-vdW single point on a slab, with a search for lower electronic states, 2 runs (84 to 86 atoms): 25 to 46 s each on 16 vCPUs (AMD EPYC).", "RPBE single point on a slab, with a search for lower electronic states, 2 runs (84 to 86 atoms): 26 to 28 s each on 16 vCPUs (AMD EPYC).", "rev-vdW-DF2 force constants of an adsorbate by finite differences in the DFT code (86 atoms): 212 s on 16 vCPUs (AMD EPYC)."]}